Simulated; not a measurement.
{"formula": "Na2ZnPd2O6", "space_group": "C2/m", "property": "effective masses", "method": {"name": "r²SCAN without spin–orbit coupling or phonons, as the bare bands' conductivity masses, averaged over each edge's carriers at 300 K", "program": "The DFT code and BoltzTraP2 26.3.1"}, "notes": ["A carrier's mass is the harmonic mean over directions.", "The distance to the next band is the least at one k-point, among the states within 0.1 eV of the edge.", "Coordinates of k are in the reciprocal axes of the conventional cell.", "The remaining notes are on the crystal's structure and ground state.", "The gap of an oxide of Zn, Cd, In or tetravalent Sn in r²SCAN is often half the real one."], "caution": "Some of these results are doubtful; see the notes after them.", "values": {"electron_mass_mₑ": 2.0, "electron_masses_by_direction_mₑ": {"along b": 1.6, "at 18° from a": 1.9, "at 18° from the normal to the ab plane": 3.4}, "electron_density_of_states_mass_mₑ": 3.2, "effective_density_of_conduction_states_at_300_K_per_cm3": 1.5e+20, "conduction_bottom_at": "near k = (0.7, 0, −0.33)", "distance_to_the_next_conduction_band_eV": 0.36, "hole_mass_mₑ": 4.1, "hole_masses_by_direction_mₑ": {"at 17° from [10−1]": 2.4, "along b": 4.0, "at 12° from [101]": 14}, "hole_density_of_states_mass_mₑ": 7.4, "effective_density_of_valence_states_at_300_K_per_cm3": 5.1e+20, "valence_top_at": "near k = (0.28, 1, −0.1)", "distance_to_the_next_valence_band_eV": 0.11}, "structure": {"cell": {"a": 5.224, "b": 9.189, "c": 5.647, "beta": 107.57}, "sites": [["Na", "4g", 0, 0.1625, 0], ["Zn", "2c", 0, 0, 0.5], ["Pd", "4h", 0, 0.3346, 0.5], ["O", "4i", 0.275, 0, 0.3059], ["O", "8j", 0.2349, 0.1763, 0.6963]], "relaxed_in": "r²SCAN", "starting_structure": "a calculated one from the Alexandria database"}, "ground_state": {"method": "r²SCAN", "program": "dft", "energy_above_hull_meV_per_atom": 0, "magnetic_order": "none"}, "notes_on_the_results": {"notes": ["The gap of these bands, 1.69 eV, is well under HSE06's with spin–orbit coupling, 3.04, so their edges may be other states than the real ones, or have other shapes."], "on_the_method": {"known_error": "We have no test on bands as narrow as its holes', whose masses depend strongly on the functional, and whose real carriers often hop as small polarons."}}, "run_times": {"this_property": ["r²SCAN single point with band energies, 2 runs (11 atoms, 80 k-points): 7 s (bands at 1 k-point) and 10 s (bands at 129 k-points) on 4 vCPUs (AMD EPYC).", "r²SCAN single point with band energies, 4 runs (11 atoms, 80 k-points): from 7 s (bands at 152 k-points) to 13 s (bands at 320 k-points) on 16 vCPUs, summing to 39 s.", "BoltzTraP2, band interpolation and Boltzmann transport (11 atoms, 5 bands, 532 irreducible k-points): 10 s on 4 vCPUs (Intel Xeon).", "Together these used 12 vCPU-minutes."]}}